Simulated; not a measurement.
{"formula": "NiPd3O6", "space_group": "Cmmm", "property": "lattice thermal conductivity", "of": {"temperature_K": 300}, "method": {"name": "harmonic phonons by finite displacements in r²SCAN+U", "program": "Our DFT code for the forces and phonopy 4.13 for the interpolation, with our own scripts for the force constants and sums", "known_error": "In our tests of r²SCAN, 11 of 136 crystals with a measured structure had an imaginary mode, and in 7 crystals whose lowest mode was at 20i to 73i cm⁻¹, VASP's lay within 9 cm⁻¹ of it."}, "notes": ["Wavevectors q are in the reciprocal axes of the conventional cell. After ≡ comes the shortest equivalent one.", "The remaining notes are on the crystal's structure and ground state.", "In our tests on oxides of divalent Mn or Ni, the gap in r²SCAN with a U was mostly too narrow, by up to 1.8 eV.", "r²SCAN+U can choose the wrong magnetic order, or give one to a crystal that really has none."], "caution": "Some of these results are doubtful; see the notes after them.", "values": {"conductivity_W_per_m_K": null}, "structure": {"cell": {"a": 7.149, "b": 9.861, "c": 3.096}, "sites": [["Ni", "2a", 0, 0, 0], ["Pd", "2b", 0.5, 0, 0], ["Pd", "4f", 0.25, 0.25, 0.5], ["O", "4j", 0, 0.1474, 0.5], ["O", "8p", 0.2079, 0.3735, 0]], "relaxed_in": "r²SCAN+U (U = 2.4 eV on Ni)", "starting_structure": "a calculated one from the Alexandria database"}, "ground_state": {"method": "r²SCAN+U", "program": "our DFT code", "energy_above_hull_meV_per_atom": 0, "magnetic_order": "antiferromagnetic"}, "notes_on_the_results": {"notes": ["No conductivity was calculated, since the Boltzmann equation needs every phonon to be real.", "With so small a gap the electrons are smeared by 0.15 eV, as a metal's are, which can put some of them across it.", "There are imaginary modes at 1 of the 8 wavevectors that were calculated. The lowest calculated mode is 87i cm⁻¹ at the zone-boundary point q = (1, 0, 0) ≡ (0, 1, 0). It has 61% of its kinetic energy on Pd and 39% on O. O moves furthest. So the crystal would distort at 0 K, unless zero-point motion prevents it. Heat can make such a structure stable, which harmonic phonons can't show."]}, "run_times": {"this_property": ["Our DFT code, r²SCAN+U single point, 66 runs (spin-polarised): from 32 s (20 atoms, 360 k-points) to 6.4 min (40 atoms, 180 k-points) on 16 vCPUs, summing to 4.1 h.", "phonopy, phonon spectrum and thermal properties from given force constants (10 atoms): 3 s on 4 vCPUs (AMD EPYC).", "phonopy, phonon density of states from given force constants (10 atoms): 2 s on 4 vCPUs (AMD EPYC).", "Together these used 65 vCPU-hours."]}}